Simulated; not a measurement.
{"formula": "MgZn2Br6·6H2O", "space_group": "Immm", "property": "band gap under pressure", "method": {"name": "r²SCAN+rVV10, from cells of slightly less and more volume with the shape and atoms relaxed, at 0 K", "program": "dft", "known_error": "In our tests of r²SCAN on nine mostly stiff crystals without moments, the gap's dE/d ln V was on average 1.0 eV from the measured one and its dE/dP 7 meV per GPa, though a soft crystal's error per GPa can be many times that."}, "notes": ["Its molecules, chains or layers are only weakly bound to one another, so the modulus, and any slope per GPa, is rough.", "The remaining notes are on the crystal's structure and ground state.", "In a crystal of molecules, the gap in r²SCAN+rVV10 was typically 35 to 45% narrower than by G₀W₀ in our tests."], "caution": "Some of these results are doubtful; see the notes after them.", "structure": {"cell": {"a": 7.613, "b": 10.109, "c": 10.613}, "sites": [["Mg", "2a", 0, 0, 0], ["Zn", "4j", 0.5, 0, 0.3488], ["O", "4i", 0, 0, 0.193], ["O", "8n", 0.1878, 0.1465, 0], ["H", "8l", 0, 0.0784, 0.2457], ["H", "16o", 0.2632, 0.1615, 0.0725], ["Br", "4f", 0.2449, 0.5, 0], ["Br", "8l", 0, 0.3098, 0.2845]], "relaxed_in": "r²SCAN+rVV10", "starting_structure": "a calculated one from the Materials Project"}, "values": {"gap_slope_with_pressure_meV_per_GPa": 20.2, "gap_slope_with_log_volume_eV": -0.37, "least_direct_gap_slope_with_log_volume_eV": -0.37, "hydrostatic_bulk_modulus_GPa": 18.5}, "ground_state": {"method": "r²SCAN+rVV10", "program": "dft", "energy_above_hull_meV_per_atom": 0, "band_gap_eV": 4.31, "magnetic_order": "none"}, "notes_on_the_results": {"notes": ["With 2% less and more volume (steps of 0.02 in ln V), and the shape and atoms relaxed, the pressure changes by +0.39 and −0.35 GPa, which is a bulk modulus of 18.5 GPa. Each 1% of volume changes a by 0.46%, b by 0.31% and c by 0.23%.", "The r²SCAN+rVV10 gap changes by +7 meV when squeezed and by −8 meV when stretched, so dE/d ln V is −0.37 eV and dE/dP is 20.2 meV per GPa.", "The gap stays direct, so the least direct gap has nearly the same slope.", "A slope of under 1 eV in the volume is within the method's error, so even its sign is unsure."]}, "run_times": {"this_property": ["r²SCAN+rVV10 relaxation in a fixed cell, 8 runs (27 atoms, 96 k-points): from 10 s (1 step) to 22 s (5 steps) on 16 vCPUs (AMD EPYC), summing to 2.0 min.", "r²SCAN+rVV10 single point with band energies, 3 runs (27 atoms, 3×3×3 k-mesh, bands at 40 k-points): 8 to 10 s each on 16 vCPUs (AMD EPYC), summing to 26 s.", "Together these used 39 vCPU-minutes."]}}